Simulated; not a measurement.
{"film": "hydrogenated amorphous silicon, with 10% H", "guest": "Cs", "charge": "+1", "method": "Plane-wave PAW DFT in our DFT code, at Γ, in fixed periodic cells with one added atom of the guest. Many starts were proposed by a learned potential, and r²SCAN found every structure here, with a cutoff of 330 eV, coarse grids and a held total spin. Energies are single points at those structures, with a free spin and the program's search for lower electronic states, in r²SCAN, r²SCAN+rVV10 and PBEsol at 570 eV, and in HSE06 and DD-PBE0 at 510 eV. (The cutoffs are smooth, and the program's warnings quote their upper ends, 10% higher.) Another method may prefer another site, spin or path than r²SCAN's. DD-PBE0 is PBE0 with 1/ε∞ of exact exchange, here 0.09. A full shell with a wide gap was tested for a magnetic state only in r²SCAN. There is no spin–orbit coupling, and no thermal or zero-point term. A cell's highest filled and lowest empty Kohn–Sham levels are given where they lie at the guest, shifted for its images, which can put them outside the gap.", "cells": "The film is modelled by 6 periodic cells, with no surface, which were chosen from 20 for a low energy, a wide gap and few dangling bonds. First learned NEP potentials quenched them from the melt at a median rate of about 20 K/ps and a chosen density, with springs against gas molecules, and the learned PET-MAD-S 1.6 annealed those. r²SCAN, in an earlier build of our DFT code, then aged each by keeping whichever of over 100 local disturbances lowered it, and r²SCAN+rVV10 relaxed it to zero stress. This record uses 3 of them.", "check_against_measurements": "This has only loose comparisons, with trap-limited diffusion in amorphous silicon without hydrogen. r²SCAN's barriers of Cu⁺, Ag⁺ and Li⁺ are 9%, 27% and 41% under those, and neutral Au's is 29% over. In the method's main check, which it missed, singly charged ions' barriers in SiO₂ and As₂Se₃ were about a quarter too low.", "known_errors": "Cells' barriers scatter by a median 21% of their mean. A missed chain leaves a barrier too high, and a missed site too low. Searched twice as hard from another seed, 11 barriers under 2.8 eV moved by a mean of 7% (37% at worst). Higher ones are usually too high: 11 moved by a mean of 12% (39% at worst), mostly downwards. The RPA, at r²SCAN's structures, differed from 113 full shells' barriers by a mean of 4%, and VASP's r²SCAN from 14 barriers by 1%. In cells four times as large, 9 barriers at charge +1 moved by a mean of 1.4%, and 3 other saddles weren't found again. Real films have rarer and deeper traps, and other defects, than a few small cells do.", "film_alone": {"atoms_in_a_cell": {"H": 12, "Si": 108}, "density_g_per_cm3": 2.16, "r²SCAN_permittivity_at_Γ_as_a_median_of_three_cells": {"static": 11.52, "optical": 11.04}, "gap_at_Γ_eV": {"r²SCAN": 1.27, "r²SCAN+rVV10": 1.26, "PBEsol": 1.04, "HSE06": 1.65, "DD-PBE0": 1.51}}, "definitions": "A cell's barrier is the highest top on the lowest chain of hops found that takes the guest from its lowest site to a site at least 10 Å away, and counts from the lowest site. The search, in r²SCAN, pulled the guest from the low sites in many directions, ran elastic bands between some of them, converged the saddles that mattered, and relaxed to both sides of each. The other methods were run only at the first site and r²SCAN's one or two highest tops, so they can miss their own highest. It's that atom's own barrier, with no field and no other defect. The charge is the whole cell's, and the barrier has no correction for its images. The film's strain energy is that of its atoms as they stand, with the guest taken away, over the untouched film. Its lasting change compares the last site with the first, each emptied and relaxed. Two of the film's atoms count as bonded up to 0.33 Å over their covalent radii's sum, unless both are Si, Ge, B or P and they share two or more N, O or C neighbours. A bond is listed as broken or made only if their distance also changes by over 0.5 Å, and a metal's contacts with metals, Si or Ge aren't listed.", "this_charge's_mean_energy_over_the_stablest_at_mid-gap_eV": {"r²SCAN": 0.0, "HSE06": 0.0}, "methods_spread_percent_of_r²SCAN's": 20, "methods_agree_on_the_cells'_order": true, "by_cell": {"cell 1": {"search": "3 paths that a learned potential proposed, 130 pulls and 6 bands met 41 sites and 0 converged saddles, in 11,213 force calls, of which the last 5,017 gained little or nothing.", "r²SCAN": {"lowest_site": {"film's_bonds_changed": "none", "neighbours_Å": "H 2.58, H 2.63, H 2.82, H 2.82, H 2.90, Si 3.43, Si 3.60", "cell's_moment_μB": 0, "film's_strain_energy_eV": 0.26, "atoms_within_3.6_Å_of_the_guest_xyz": "H 0.10 0.09 -2.58; H -2.32 0.54 -1.11; H -0.55 -2.11 1.79; H -2.49 -0.11 1.33; H 1.49 -2.42 -0.59; Si 2.30 1.88 1.72"}, "highest_top": {"distance_from_the_lowest_site_Å": 8.6, "film's_bonds_changed_since_then": {"broken": {"Si–Si": 4}, "made": {"Si–Si": 3}}, "neighbours_Å": "Si 3.06, Si 3.08, Si 3.08, Si 3.12, Si 3.19, Si 3.25, Si 3.29, Si 3.35, Si 3.46, Si 3.48, Si 3.56, Si 3.69", "cell's_moment_μB": 0, "film's_strain_energy_eV": 3.88, "atoms_within_3.6_Å_of_the_guest_xyz": "Si -1.41 2.43 -1.21; Si -2.54 1.59 0.73; Si 1.35 -2.37 -1.45; Si -1.00 -2.60 -1.41; Si 2.01 2.21 1.11; Si 2.47 -2.03 0.58; Si 0.57 1.52 2.86; Si 0.67 -2.51 2.11; Si 0.62 3.37 -0.48; Si 3.39 0.26 0.75; Si -1.29 -3.21 0.87"}, "hops": [{"top_eV": 1.58, "top_is": "the highest point of a pull or a band, as no saddle converged", "neighbours_at_the_top_Å": "H 2.64, H 2.73, H 2.86, H 2.99, H 3.05, Si 3.49, Si 3.78, Si 3.82, Si 3.86", "next_site_eV": 0.67, "neighbours_there_Å": "H 2.61, H 2.77, H 2.88, H 2.95, H 3.00, Si 3.45, Si 3.79", "guest_moves_Å": 0.4, "film's_largest_move_Å": 1.4, "lesser_sites_passed": 1}, {"top_eV": 4.26, "top_is": "the highest point of a pull or a band, as no saddle converged", "neighbours_at_the_top_Å": "H 2.90, Si 3.06, Si 3.08, H 3.11, Si 3.21, Si 3.25, Si 3.27, Si 3.29, Si 3.30, Si 3.34", "next_site_eV": 3.67, "neighbours_there_Å": "H 2.92, Si 3.15, Si 3.17, Si 3.19, Si 3.32, Si 3.35, Si 3.37, Si 3.37, Si 3.50, Si 3.52, Si 3.57, Si 3.59", "guest_moves_Å": 6.9, "film's_largest_move_Å": 1.5, "lesser_sites_passed": 1}, {"top_eV": 5.43, "top_is": "the highest point of a pull or a band, as no saddle converged", "neighbours_at_the_top_Å": "Si 3.06, Si 3.08, Si 3.08, Si 3.12, Si 3.19, Si 3.25, Si 3.29, Si 3.35, Si 3.46, Si 3.48, Si 3.56, Si 3.69", "next_site_eV": 3.22, "neighbours_there_Å": "Si 2.97, Si 3.06, Si 3.14, Si 3.16, Si 3.23, Si 3.28, Si 3.30, Si 3.30, Si 3.30, Si 3.36, Si 3.44, Si 3.45, Si 3.57", "guest_moves_Å": 5.0, "film's_largest_move_Å": 1.5}], "film's_bonds_changed_at_the_end": {"broken": {"Si–Si": 3}, "made": {"Si–Si": 2}}, "lasting_change_in_the_film_eV": 0.93}}, "cell 2": {"search": "97 pulls and 16 bands met 41 sites and 0 converged saddles, in 7,508 force calls, of which the last 4,328 gained little or nothing.", "r²SCAN": {"lowest_site": {"film's_bonds_changed": "none", "neighbours_Å": "Si 3.08, Si 3.20, Si 3.28, Si 3.30, Si 3.33, Si 3.36, Si 3.48, Si 3.52, Si 3.56, Si 3.63, Si 3.73, Si 3.81, Si 3.87", "cell's_moment_μB": 0, "film's_strain_energy_eV": 0.43, "atoms_within_3.6_Å_of_the_guest_xyz": "Si 0.20 -3.08 0.14; Si -1.27 2.85 -0.71; Si 2.86 1.61 0.14; Si -2.44 1.07 -1.95; Si 1.13 3.07 -0.66; Si -0.97 -2.43 2.11; Si 2.35 0.98 2.36; Si 2.54 -2.44 0.00; Si -2.54 -0.60 2.42"}, "highest_top": {"distance_from_the_lowest_site_Å": 5.8, "film's_bonds_changed_since_then": "none", "neighbours_Å": "H 2.33, H 2.50, H 2.56, H 2.57, H 2.66, Si 3.22", "cell's_moment_μB": 0, "film's_strain_energy_eV": 2.51, "atoms_within_3.6_Å_of_the_guest_xyz": "H -2.19 0.41 -0.69; H 1.89 1.63 0.17; H 2.26 -0.71 0.96; H -1.60 1.93 0.55; H 1.51 -1.90 -1.09; Si 2.66 0.73 1.10; Si -1.69 -2.68 -0.56; Si 0.44 -2.61 -1.88; Si -2.93 -0.70 -1.36; Si -2.06 1.74 1.96; H 0.62 3.22 0.88; H 0.38 -1.47 3.08"}, "hops": [{"top_eV": 2.16, "top_is": "the highest point of a pull or a band, as no saddle converged", "neighbours_at_the_top_Å": "H 2.71, Si 2.92, Si 2.94, H 3.02, Si 3.16, Si 3.17, H 3.34, Si 3.35, Si 3.46, Si 3.55, Si 3.72", "next_site_eV": 1.33, "neighbours_there_Å": "H 2.49, H 2.51, H 2.67, H 2.74, H 2.83, Si 3.17, Si 3.32, Si 3.32, Si 3.33, Si 3.35, Si 3.64", "guest_moves_Å": 4.4, "film's_largest_move_Å": 1.1}, {"top_eV": 2.32, "top_is": "the highest point of a pull or a band, as no saddle converged", "neighbours_at_the_top_Å": "H 2.33, H 2.50, H 2.56, H 2.57, H 2.66, Si 3.22", "next_site_eV": 1.77, "neighbours_there_Å": "H 2.49, H 2.56, H 2.58, H 2.73, H 2.77, H 2.81, H 2.90, Si 3.08, Si 3.12, Si 3.40, Si 3.54, Si 3.58", "guest_moves_Å": 2.8, "film's_largest_move_Å": 1.1}, {"top_eV": 2.0, "top_is": "the highest point of a pull or a band, as no saddle converged", "neighbours_at_the_top_Å": "H 2.39, H 2.52, H 2.67, H 2.74, H 2.75, H 2.98, Si 3.08, Si 3.16, Si 3.29, Si 3.63", "next_site_eV": 1.59, "neighbours_there_Å": "H 2.51, H 2.52, H 2.61, H 2.65, Si 3.33, Si 3.34, Si 3.34", "guest_moves_Å": 1.1, "film's_largest_move_Å": 2.4}, {"top_eV": 2.23, "top_is": "the highest point of a pull or a band, as no saddle converged", "neighbours_at_the_top_Å": "H 2.40, H 2.60, H 2.61, H 2.76, H 2.93, Si 3.24, Si 3.55", "next_site_eV": 0.08, "neighbours_there_Å": "H 2.55, H 2.59, H 2.91, H 2.99, Si 3.27, Si 3.29, Si 3.39, Si 3.40, Si 3.44, Si 3.45, Si 3.47", "guest_moves_Å": 4.0, "film's_largest_move_Å": 2.2}, {"top_eV": 1.62, "top_is": "the highest point of a pull or a band, as no saddle converged", "neighbours_at_the_top_Å": "H 2.54, H 2.60, H 2.90, H 2.94, Si 3.28, Si 3.30, Si 3.35, Si 3.44, Si 3.46, Si 3.51, Si 3.60, Si 3.80", "next_site_eV": 1.28, "neighbours_there_Å": "H 2.57, H 2.58, H 2.90, H 3.02, Si 3.32, Si 3.34, Si 3.42, Si 3.47, Si 3.50, Si 3.57, Si 3.58, Si 3.65", "guest_moves_Å": 0.1, "film's_largest_move_Å": 1.4}, {"top_eV": 1.88, "top_is": "the highest point of a pull or a band, as no saddle converged", "neighbours_at_the_top_Å": "H 2.48, H 2.53, H 3.01, Si 3.27, Si 3.39, Si 3.46, Si 3.52, Si 3.66", "next_site_eV": 1.84, "neighbours_there_Å": "H 2.53, H 2.54, H 3.11, Si 3.28, Si 3.31, Si 3.48, Si 3.54, Si 3.55, Si 3.70", "guest_moves_Å": 1.7, "film's_largest_move_Å": 1.7}], "film's_bonds_changed_at_the_end": {"broken": {"Si–Si": 4}, "made": {"Si–Si": 4}}, "lasting_change_in_the_film_eV": 1.23}}, "cell 3": {"search": "6 paths that a learned potential proposed, 175 pulls and 11 bands met 68 sites and 0 converged saddles, in 18,348 force calls, of which the last 2,844 gained little or nothing.", "r²SCAN": {"lowest_site": {"film's_bonds_changed": "none", "neighbours_Å": "H 2.62, H 2.87, H 2.91, H 3.13, H 3.13, Si 3.57, Si 3.85", "cell's_moment_μB": 0, "film's_strain_energy_eV": -0.94, "atoms_within_3.6_Å_of_the_guest_xyz": "H -0.73 -2.38 0.84; H -1.32 2.52 -0.37; H -2.08 0.82 1.87; H 1.44 -2.04 1.89; H -0.45 -1.36 -2.79; H -2.26 -1.98 -1.71; H -3.00 -0.96 1.49; Si 2.66 1.64 -1.73"}, "highest_top": {"distance_from_the_lowest_site_Å": 10.6, "film's_bonds_changed_since_then": {"broken": {"Si–H": 1, "Si–Si": 5}, "made": {"Si–H": 1, "Si–Si": 5}}, "neighbours_Å": "H 2.32, Si 2.89, H 3.02, Si 3.04, Si 3.32, Si 3.42", "cell's_moment_μB": 0, "film's_strain_energy_eV": 2.51, "atoms_within_3.6_Å_of_the_guest_xyz": "H -2.32 -0.07 -0.06; Si 1.68 -1.91 -1.38; H 0.52 2.53 -1.57; Si 0.16 2.09 2.20; Si -3.01 0.29 -1.31; Si -0.26 0.01 3.31; Si 1.49 -0.15 -3.07; Si 2.20 2.39 1.23; H -2.44 -1.62 1.90; Si 3.34 -1.08 0.09"}, "hops": [{"top_eV": 1.45, "top_is": "the highest point of a pull or a band, as no saddle converged", "neighbours_at_the_top_Å": "H 2.66, H 2.91, H 2.93, H 3.13, H 3.14, Si 3.60, Si 3.84", "next_site_eV": 0.4, "neighbours_there_Å": "H 2.55, H 2.62, H 2.85, H 3.01, H 3.07, H 3.07, Si 3.31, Si 3.91", "guest_moves_Å": 0.8, "film's_largest_move_Å": 1.2}, {"top_eV": 4.09, "top_is": "the highest point of a pull or a band, as no saddle converged", "neighbours_at_the_top_Å": "H 2.47, H 2.68, H 2.73, H 2.74, Si 2.90, Si 3.86", "next_site_eV": 3.61, "neighbours_there_Å": "H 2.50, H 2.66, H 2.93, Si 3.06, Si 3.08, Si 3.15, Si 3.22, Si 3.34, Si 3.54", "guest_moves_Å": 4.8, "film's_largest_move_Å": 2.0}, {"top_eV": 4.42, "top_is": "the highest point of a pull or a band, as no saddle converged", "neighbours_at_the_top_Å": "H 2.61, H 2.81, Si 3.02, Si 3.20, Si 3.27, Si 3.28, Si 3.40, Si 3.48", "next_site_eV": 3.91, "neighbours_there_Å": "H 2.56, H 2.66, Si 3.11, Si 3.30, Si 3.34, Si 3.34, Si 3.47, Si 3.50, Si 3.53", "guest_moves_Å": 1.8, "film's_largest_move_Å": 2.2, "lesser_sites_passed": 2}, {"top_eV": 4.83, "top_is": "the highest point of a pull or a band, as no saddle converged", "neighbours_at_the_top_Å": "H 2.38, H 2.85, Si 3.01, Si 3.09, Si 3.12, Si 3.17, H 3.20, Si 3.34, Si 3.46", "next_site_eV": 4.6, "neighbours_there_Å": "H 2.52, H 2.52, Si 2.96, Si 3.31, Si 3.33, Si 3.35, Si 3.38", "guest_moves_Å": 3.2, "film's_largest_move_Å": 1.2}, {"top_is": "the highest point of a pull or a band, as no saddle converged", "neighbours_at_the_top_Å": "H 2.32, Si 2.89, H 3.02, Si 3.04, Si 3.32, Si 3.42", "next_site_eV": 1.93, "neighbours_there_Å": "H 2.55, H 2.64, H 2.83, H 3.02, H 3.06, H 3.08, Si 3.31, Si 3.89", "guest_moves_Å": 4.3, "film's_largest_move_Å": 1.0}], "film's_bonds_changed_at_the_end": {"broken": {"Si–H": 1, "Si–Si": 5}, "made": {"Si–H": 1, "Si–Si": 5}}, "lasting_change_in_the_film_eV": 1.55}}}, "doubts": ["Some of these results are doubtful; see the notes after them."], "notes_on_the_results": {"doubts": ["At the highest top in cell 1, in PBEsol, an electron lies in the film, away from the guest.", "The highest top in cell 1 is the highest point of a pull or a band, as no saddle converged, so it's rough, and more often too high than too low.", "In cell 1 the guest leaves the film damaged, so a lower way probably exists, which may be a collective one.", "The highest top in cell 2 is the highest point of a pull or a band, as no saddle converged, so it's rough, and more often too high than too low.", "In cell 2 the guest leaves the film damaged, so a lower way probably exists, which may be a collective one.", "The highest top in cell 3 is the highest point of a pull or a band, as no saddle converged, so it's rough, and more often too high than too low.", "In cell 3 the guest leaves the film damaged, so a lower way probably exists, which may be a collective one."]}, "run_times": ["further relaxations at one charge, in r²SCAN at the searches' cutoff, in our DFT code, 3 runs (121 atoms): 64 to 107 s each on one H100.", "a stretch of the search for hops, in r²SCAN at the searches' cutoff, in our DFT code, 5 runs (121 atoms): 299 to 1,065 s each on one H100.", "searches for saddles and their ends with a learned potential, and not DFT, 4 runs (121 atoms): 274 to 498 s each on one shared H100.", "saddles from proposed paths, in r²SCAN at the searches' cutoff, in our DFT code, 2 runs (121 atoms): 285 to 428 s each on one H100.", "single points in r²SCAN, with the search for lower states, in our DFT code, 11 runs (120 to 121 atoms): 110 to 762 s each on 8 vCPUs (AMD EPYC 9755).", "single points in r²SCAN, then r²SCAN+rVV10, then PBEsol, with the search for lower states, in our DFT code, 8 runs (121 atoms): 201 to 384 s each on 8 vCPUs (AMD EPYC 9755).", "single points in HSE06, then DD-PBE0, with the search for lower states, in our DFT code, 8 runs (121 atoms): 25 to 46 s each on one H100.", "relaxations of the film with the guest taken out, in r²SCAN at the searches' cutoff, in our DFT code, 3 runs (120 atoms): 1,562 to 1,925 s each on 4 vCPUs (AMD EPYC 9755)."]}